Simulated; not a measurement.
{"formula": "KGd2NbO6", "space_group": "C2/m", "property": "electric field gradients and quadrupole couplings", "method": {"name": "r²SCAN", "program": "dft", "known_error": "In our tests on 74 crystals, none a known magnet or with a U, 83 quadrupole couplings lay typically 10% from the measured ones, but small ones can be far off, and in four salts with nearly degenerate d orbitals Fe's Mössbauer splittings were mostly 1.6 to 3 times too large."}, "notes": ["The gradients are for atoms at rest. Vzz is the tensor's principal value of largest size. A coupling is the size of eQVzz/h, for the isotope's tabulated quadrupole moment Q (Stone, IAEA, INDC(NDS)-0833, 2021). A site's number counts its element's sites in the structure's order.", "Spin–orbit coupling is left out, which can move the gradients at and beside Gd. In our tests it moved some heavy elements' by next to nothing, and Bi's in Bi₂Se₃ by over half.", "The gradient at Gd1 and Gd2 is less sure than the known error says: in our tests on three metals, Gd's was 0.4 to 1.6 times the measured one.", "The gradients are those of the magnetic state, whose order, uneven filling of the orbitals or slight distortion can give a site a gradient or an asymmetry that the structure's symmetry forbids. Where it makes a site's atoms differ, the largest is given. An NQR line leaves out the hyperfine field of that order, which would split it.", "The remaining notes are on the crystal's structure and ground state.", "In a wide-gap oxide of Ti, V, Nb, Ta, Mo or W, the gap in r²SCAN is typically 0 to 15% below the measured edge of absorption, by our tests.", "r²SCAN can choose the wrong magnetic order, or give one to a crystal that really has none."], "caution": "Some of these results are doubtful; see the notes after them.", "structure": {"cell": {"a": 12.379, "b": 5.614, "c": 8.597, "beta": 105.76}, "sites": [["K", "4i", 0.1156, 0, 0.4775], ["Gd", "4i", 0.1283, 0, 0.9307], ["Gd", "4i", 0.4126, 0, 0.7993], ["Nb", "4i", 0.3408, 0, 0.2971], ["O", "4g", 0, 0.2501, 0], ["O", "4i", 0.328, 0, 0.5051], ["O", "8j", 0.0476, 0.2648, 0.7111], ["O", "8j", 0.2333, 0.2366, 0.1659]], "relaxed_in": "r²SCAN", "starting_structure": "a guess, made by putting other elements into another crystal's structure, and relaxing or resizing it with learned potentials"}, "values": {"sites": {"K": {"Vzz_1e21_V_per_m2": 2.52, "asymmetry": 0.54, "isotope": "39K", "quadrupole_coupling_size_MHz": 3.68, "highest_NQR_line_MHz": 1.93}, "Gd1": {"Vzz_1e21_V_per_m2": 2.44, "asymmetry": 0.94, "isotope": "155Gd", "quadrupole_coupling_size_MHz": 74.9, "highest_NQR_line_MHz": 42.6}, "Gd2": {"Vzz_1e21_V_per_m2": -3.91, "asymmetry": 0.8, "isotope": "155Gd", "quadrupole_coupling_size_MHz": 120, "highest_NQR_line_MHz": 66.2}, "Nb": {"Vzz_1e21_V_per_m2": 8.82, "asymmetry": 0.02, "Vzz_axis": "towards a neighbouring O", "isotope": "93Nb", "quadrupole_coupling_size_MHz": 68.2, "highest_NQR_line_MHz": 11.4}, "O1": {"Vzz_1e21_V_per_m2": -0.96, "asymmetry": 0.35, "isotope": "17O", "quadrupole_coupling_size_MHz": 0.596, "highest_NQR_line_MHz": 0.175}, "O2": {"Vzz_1e21_V_per_m2": 1.54, "asymmetry": 0.86, "isotope": "17O", "quadrupole_coupling_size_MHz": 0.953, "highest_NQR_line_MHz": 0.258}, "O3": {"Vzz_1e21_V_per_m2": 2.19, "asymmetry": 0.5, "isotope": "17O", "quadrupole_coupling_size_MHz": 1.36, "highest_NQR_line_MHz": 0.389}, "O4": {"Vzz_1e21_V_per_m2": -2.29, "asymmetry": 0.8, "isotope": "17O", "quadrupole_coupling_size_MHz": 1.41, "highest_NQR_line_MHz": 0.387}}}, "ground_state": {"method": "r²SCAN", "program": "dft", "energy_above_hull_meV_per_atom": 0, "magnetic_order": "antiferromagnetic"}, "notes_on_the_results": {"notes": ["By Löwdin's projections, Nb's d orbitals hold 3.16 electrons, and dxy + dx²−y² − (dxz + dyz)/2 − dz² is −0.12, with z along the axis of Vzz. These counts move charge from anions to cations, so they compare only between sites with like neighbours, and to about 0.03 electron. A positive imbalance makes Vzz more positive, but uneven p orbitals, which aren't counted, often outweigh it.", "Where the asymmetry is near 1, Vzz's sign and axis say little."]}, "run_times": {"this_property": ["r²SCAN single point with electric field gradients (20 atoms, 162 k-points, spin-polarised): 81 s on 16 vCPUs (Intel Xeon).", "r²SCAN single point (20 atoms, 162 k-points, spin-polarised): 55 s on 16 vCPUs (AMD EPYC).", "Together these used 36 vCPU-minutes."]}}